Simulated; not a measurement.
{"formula": "Mo2O2(PO4)(P2O7)", "space_group": "P-1", "property": "relaxed structure and formation energy", "method": {"name": "r²SCAN+U (U = 2.7 eV on Mo)", "program": "dft", "known_error": "On oxides and halides with a U in our tests, it missed measured formation enthalpies by 0.03 eV per atom and volumes by 1% on average. Its competing phases and elements may have used any of our builds. Put on one zero, their energies agreed within 0.13 meV per atom in nine of ten, but about one magnetic run in fifty ended in another state."}, "notes": ["DFT took every step of the relaxation. No distortion of lower symmetry was looked for, except any that an order of spins or orbitals brings, so the crystal may be unstable against one.", "The hull is built from a list of measured and predicted phases of these elements, in the same method. Most of those were relaxed by a learned potential and then loosely by DFT, which in a few left the potential's cell as it was.", "The energies of the metals with a U, and of O₂, F₂ and Cl₂, each have a shift that is fitted to measured formation enthalpies.", "A label such as Mo1 counts that element's sites, in the structure's order.", "The formation energy is relative to Mo's fitted energy, black P (measured enthalpies usually start from red P or else from white P, which lies higher) and O₂'s fitted energy.", "The relaxed crystal is itself among the listed phases, one from the Materials Project.", "The gap in r²SCAN+U may be too narrow, but a U on Mo or W can also open a gap in a crystal that is really a metal.", "r²SCAN+U can choose the wrong magnetic order, or give one to a crystal that really has none.", "A U can give moments to a compound with one d electron that really has none, as it does the metal SrVO₃, and VO₂, whose ions really pair."], "caution": "Some of these results are doubtful; see the notes after them.", "structure": {"cell": {"a": 6.346, "b": 7.489, "c": 11.424, "alpha": 77.24, "beta": 86.49, "gamma": 77.95}, "sites": [["Mo", "2i", 0.1932, 0.2033, 0.1004], ["Mo", "2i", 0.2499, 0.1957, 0.5964], ["P", "2i", 0.1163, 0.4585, 0.321], ["P", "2i", 0.2557, 0.7879, 0.3336], ["P", "2i", 0.2729, 0.947, 0.8863], ["O", "2i", 0.0695, 0.7938, 0.4238], ["O", "2i", 0.1073, 0.8204, 0.8916], ["O", "2i", 0.1113, 0.4622, 0.6487], ["O", "2i", 0.1325, 0.3558, 0.216], ["O", "2i", 0.1762, 0.372, 0.9771], ["O", "2i", 0.2342, 0.1146, 0.7841], ["O", "2i", 0.2501, 0.3314, 0.4232], ["O", "2i", 0.2387, 0.6251, 0.2648], ["O", "2i", 0.2397, 0.967, 0.2412], ["O", "2i", 0.2558, 0.0062, 1.008], ["O", "2i", 0.3293, 0.9747, 0.5855], ["O", "2i", 0.4692, 0.7261, 0.3966], ["O", "2i", 0.4963, 0.8192, 0.8819]], "relaxed_in": "r²SCAN+U (U = 2.7 eV on Mo)", "before_relaxation": {"source": "a calculated one from the Materials Project", "space_group": "P-1", "cell": {"a": 6.325, "b": 7.499, "c": 11.372, "alpha": 77.02, "beta": 86.67, "gamma": 78.56}, "sites": [["Mo", "2i", 0.1983, 0.2094, 0.0927], ["Mo", "2i", 0.2477, 0.1966, 0.5949], ["P", "2i", 0.1135, 0.46, 0.3181], ["P", "2i", 0.2575, 0.7915, 0.3298], ["P", "2i", 0.2735, 0.9409, 0.8841], ["O", "2i", 0.0694, 0.7993, 0.4195], ["O", "2i", 0.1034, 0.8193, 0.894], ["O", "2i", 0.1113, 0.4565, 0.65], ["O", "2i", 0.1304, 0.3562, 0.2175], ["O", "2i", 0.1823, 0.3821, 0.9722], ["O", "2i", 0.2359, 0.1044, 0.7758], ["O", "2i", 0.2395, 0.3362, 0.4267], ["O", "2i", 0.2436, 0.6242, 0.2663], ["O", "2i", 0.2462, 0.9656, 0.236], ["O", "2i", 0.263, 0.015, 0.9994], ["O", "2i", 0.322, 0.982, 0.5736], ["O", "2i", 0.4713, 0.7335, 0.3957], ["O", "2i", 0.4917, 0.8123, 0.8787]]}}, "values": {"formation_energy_eV_per_atom": -2.221, "energy_above_hull_meV_per_atom": 3, "band_gap_eV": 0.94, "gap_is_direct": false, "least_direct_gap_eV": 0.97, "density_g_per_cm3": 3.16, "volume_Å3_per_atom": 14.38, "magnetic_order": "ferromagnetic", "kind_of_order_is_decided_in_this_method": false, "net_moment_μB_per_formula_unit": 1.0, "dimensions_of_bonding": 3, "is_polar": false, "nearest_neighbours_Å": {"P–O": 1.49, "Mo–O": 1.66}, "neighbours": {"Mo1": "6 O (1 at 1.66 and 5 at 1.90 to 2.09 Å) [MoO₆ octahedron, uneven bonds, angles 80 to 98°]", "Mo2": "6 O (1 at 1.66 and 5 at 2.00 to 2.20 Å) [MoO₆ octahedron, uneven bonds, angles 78 to 102°]", "P1, P2 and P3": "4 O at 1.49 to 1.61 Å", "O1, O2, O4, O6, O7, O9, O10, O12 and O13": "1 P at 1.50 to 1.55 Å and 1 Mo at 1.90 to 2.10 Å (P–O–Mo 131 to 173°)", "O3": "1 P at 1.49 Å and 1 Mo at 2.20 Å (P–O–Mo 130°)", "O5 and O11": "1 Mo at 1.66 Å", "O8": "2 P at 1.60 and 1.61 Å (123° apart)"}, "lowest_mixture_of_other_formulas": [{"formula": "Mo2P4O15", "space_group": "P2_1/c", "share_of_atoms": 0.583, "formation_energy_eV_per_atom": -2.276, "structure_is_from": "the Materials Project"}, {"formula": "Mo2O3(PO4)2", "space_group": "Pnma", "share_of_atoms": 0.417, "formation_energy_eV_per_atom": -2.151, "structure_is_by_analogy": true}], "energy_above_that_mixture_meV_per_atom": 3, "lower_form_from_a_second_start": {"space_group": "P-1", "cell": {"a": 6.302, "b": 6.786, "c": 12.374, "alpha": 81.01, "beta": 87.34, "gamma": 78.09}, "sites": [["Mo", "2i", 0.2083, 0.2, 0.1136], ["Mo", "2i", 0.2298, 0.1713, 0.6193], ["P", "2i", 0.1253, 0.3808, 0.3533], ["P", "2i", 0.2828, 0.7595, 0.3109], ["P", "2i", 0.2637, 0.9806, 0.8809], ["O", "2i", 0.0841, 0.8303, 0.3827], ["O", "2i", 0.0834, 0.8633, 0.9029], ["O", "2i", 0.0944, 0.4901, 0.6317], ["O", "2i", 0.1402, 0.2273, 0.277], ["O", "2i", 0.158, 0.45, 1.0781], ["O", "2i", 0.2083, 0.1431, 0.7746], ["O", "2i", 0.22, 0.2669, 0.4643], ["O", "2i", 0.2923, 0.5244, 0.3075], ["O", "2i", 0.2793, 0.8706, 0.1975], ["O", "2i", 0.2888, 0.1021, 0.9706], ["O", "2i", 0.3082, 0.925, 0.6103], ["O", "2i", 0.4859, 0.7624, 0.375], ["O", "2i", 0.4732, 0.836, 0.8577]]}}, "notes_on_the_results": {"notes": ["A second start reached a lower form with another magnetic state, so the kind of order isn't decided.", "The lowest orders that were compared lie within 1 meV per magnetic atom of each other, so in this method the crystal would order only below about 10 K, if at all, unless other pairs of spins couple more strongly.", "Through its 6 O, each Mo shares corners with 5 P. Through their 4 O, P1 and P2 each share corners with 3 Mo and 1 P (P–O–P 123°). Through its 4 O, P3 shares corners with 4 Mo.", "Started from a learned potential's guess instead, DFT relaxes the crystal into another form, with space group P-1 and 14.20 Å³ per atom, which is 4 meV per atom lower. That form is antiferromagnetic, with moments of up to 0.42 μB within atomic spheres.", "Neighbours in that form: Mo1 has 6 O (1 at 1.65 and 5 at 1.99 to 2.28 Å) [MoO₆ octahedron, uneven bonds, angles 77 to 102°]. Mo2 has 6 O (1 at 1.66 and 5 at 1.90 to 2.18 Å) [MoO₆ octahedron, uneven bonds, angles 80 to 99°]. P1, P2 and P3 have 4 O at 1.48 to 1.60 Å. O1, O2, O3, O4, O10 and O13 have 1 P at 1.50 to 1.54 Å and 1 Mo at 1.98 to 2.18 Å (P–O–Mo 135 to 157°). O5 and O11 have 1 Mo at 1.65 to 1.66 Å. O6, O7 and O12 have 1 P at 1.54 to 1.58 Å and 1 Mo at 1.90 to 1.94 Å (P–O–Mo 142 to 158°). O8 has 2 P at 1.59 and 1.60 Å (131° apart). O9 has 1 P at 1.48 Å and 1 Mo at 2.28 Å (P–O–Mo 137°).", "The other values and the later notes are of the crystal, and not of that form.", "Another structure of this formula, one from the Materials Project in space group P2_1/c, lies 5 meV per atom below the crystal, which counts as a tie, and its volume is about 8% larger.", "The magnetic order is undecided, since the lowest states are too close to rank with confidence.", "The gap depends on the order: in r²SCAN+U and on the same k-points, another state, with opposed spins and no net moment, has a gap that is 0.07 eV wider.", "Occupations of the d shells' natural orbitals, out of 1 for each spin, with U = 2.7 eV on Mo: Mo1, 0.42, 0.40 × 2, 0.36, 0.31 in both spins; Mo2, majority 0.97, 0.42, 0.38 × 2, 0.30 and minority 0.39, 0.32, 0.31, 0.29, 0.14.", "The electrons with a U may settle in several states, and this is the lowest that a search found in this cell.", "The band gap is indirect, from a point near k = (0.01, 0.25, 0.4) to a point near k = (0.24, 0.05, 0.39). Both edges of the gap belong to the majority spin. The least direct gap within one spin lies at a point near k = (0.01, 0.15, 0.37). Here k is in the reciprocal axes of the conventional cell."]}, "run_times": {"relaxation_and_ground_state": ["The learned potential PET-MAD, first guess at the structure, which DFT may not use (36 atoms): 37 s on 4 vCPUs (AMD EPYC).", "r²SCAN+U single point, 56 runs: from 10 s (36 atoms, 12 k-points, spin-polarised, light settings) to 3.4 min (36 atoms, 90 k-points, spin-polarised) on 16 vCPUs (Intel Xeon), summing to 56 min.", "r²SCAN+U search for the lowest filling of the orbitals, 4 runs (36 atoms, 6 k-points, spin-polarised, light settings): 43 s to 8.3 min each on 4 vCPUs (Intel Xeon), summing to 18 min.", "r²SCAN+U relaxation, 5 runs (36 atoms): from 29 s (90 k-points, 2 steps) to 12 min (90 k-points, spin-polarised, 17 steps) on 16 vCPUs (Intel Xeon), summing to 19 min.", "r²SCAN+U single point with band energies, 2 runs (36 atoms, 90 k-points, spin-polarised): 90 s (bands at 90 k-points) and 3.3 min (bands at 153 k-points) on 16 vCPUs.", "Together these used 22 vCPU-hours."]}}